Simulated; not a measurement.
{"formula": "EuHg3", "space_group": "P6_3/mmc", "property": "magnetic moments under pressure", "method": {"name": "r²SCAN, from cells of slightly less and more volume with the shape and atoms relaxed, at 0 K", "program": "dft", "known_error": "In our tests of r²SCAN on three strongly magnetic metals, the net moment's fall with pressure was within 12% of the measured one in two of them, but three times too small in YFe₂, and in 29 crystals whose d ln m/d ln V was 1 or more, another meta-GGA found no magnetic order in half, and typically differed by a factor of two in the rest."}, "notes": ["The values leave out spin–orbit coupling.", "The remaining notes are on the crystal's structure and ground state.", "r²SCAN puts Eu's filled 4f levels too high, which narrows the gap of a compound of divalent Eu or closes it, and its volume can be 5% too small.", "r²SCAN can choose the wrong magnetic order in a metal."], "values": {"log_moment_slope_with_log_volume": 0.01, "hydrostatic_bulk_modulus_GPa": 41.6}, "structure": {"cell": {"a": 6.841, "c": 5.122}, "sites": [["Eu", "2c", "1/3", "2/3", 0.25], ["Hg", "6h", 0.8407, 0.6814, 0.25]], "relaxed_in": "r²SCAN", "starting_structure": "a calculated one from the Materials Project"}, "ground_state": {"method": "r²SCAN", "program": "dft", "energy_above_hull_meV_per_atom": 0, "magnetic_order": "antiferromagnetic"}, "notes_on_the_results": {"notes": ["With 2% less and more volume (steps of 0.02 in ln V), and the shape and atoms relaxed, in the same magnetic order, the pressure changes by +0.88 and −0.78 GPa, which is a bulk modulus of 41.6 GPa. Each 1% of volume changes a by 0.37% and c by 0.25%.", "The integral of the spin density's size, which is 1.82 μB per atom, changes by −0.02% when squeezed and by +0.03% when stretched, so d ln m/d ln V is 0.01."]}, "run_times": {"this_property": ["r²SCAN relaxation in a fixed cell, 5 runs (8 atoms, 640 k-points, spin-polarised): from 36 s (1 step) to 70 s (3 steps) on 16 vCPUs (AMD EPYC), summing to 4.1 min."]}}